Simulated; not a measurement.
{"formula": "Y3NiAl3Si2", "space_group": "P-62m", "property": "orbital make-up of the electronic states", "method": {"name": "r²SCAN, with Löwdin's projections of the states", "program": "our DFT code", "known_error": "In our tests on 61 crystals, our DFT code and VASP agreed within 0.05 eV on a centre and 1 point on a share nine times in ten, but another choice of orbitals often changes a share by 10 to 60% of itself, and typically moves a centre by 0.1 eV, or by 0.3 for an early metal's d and 0.7 for a metal's p."}, "notes": ["Our DFT code projects the states on free atoms' orbitals, made orthogonal by Löwdin's method, and our own script averages over energy, so counts and shares are approximate.", "A shell's centre is the mean energy of the middle 80% of its filled states, over all its element's atoms, and its marks are the means around their 10% and 90% points. Its count includes its share of the bonds, so a formally empty shell has one too.", "Energies are from the Fermi level, and states are counted down to −12 eV, or −17 for Y 4d, Al 3p and Si 3p. A shell may have gaps between its marks, so its centre is a mean and needn't be a level. Weight in a distant band can pull a mark far out, and the centre too.", "Densities of states are of both spins, and are converged to about 5%, except beside narrow peaks and in dips. Those at the Fermi level are averaged over about 0.1 eV, so beside a steep edge they take in its tail.", "The rest of the states lies in shells that aren't named, such as most elements' outer s, or in no orbital, as between the atoms. Most metals' empty p shells aren't projected on, so their neighbours' counts and shares take in part of that weight.", "The d shell of Y is wide enough to take in part of the neighbours' states, so its weight in the filled states and at the Fermi level can be too high."], "structure": {"cell": {"a": 6.848, "c": 4.17}, "sites": [["Y", "3f", 0.4066, 0, 0], ["Ni", "1a", 0, 0, 0], ["Al", "3g", 0.7685, 0, 0.5], ["Si", "2d", "1/3", "2/3", 0.5]], "relaxed_in": "r²SCAN", "starting_structure": "a calculated one from the Open Quantum Materials Database"}, "values": {"filled_shells": {"Y 4d": {"electrons_per_atom": 2.3, "centre_eV": -2.64, "lower_mark_eV": -6.9, "upper_mark_eV": -0.5}, "Ni 3d": {"electrons_per_atom": 8.9, "centre_eV": -2.33, "lower_mark_eV": -3.1, "upper_mark_eV": -1.5}, "Al 3p": {"electrons_per_atom": 2.2, "centre_eV": -3.49, "lower_mark_eV": -7.8, "upper_mark_eV": -1.0}, "Si 3p": {"electrons_per_atom": 3.0, "centre_eV": -2.99, "lower_mark_eV": -5.7, "upper_mark_eV": -1.4}}, "states_at_the_fermi_level_per_eV_per_atom": 0.4, "mean_states_per_eV_per_atom_in_ranges_from_the_fermi_level": {"−1.5 to 0 eV": 0.38, "−0.3 to 0 eV": 0.42, "0 to 0.3 eV": 0.47, "0 to 1.5 eV": 0.48}, "shares_at_the_fermi_level_percent": {"Y 4d": 43, "Al 3p": 19, "Ni 3d": 17, "Si 3p": 10, "the rest": 11}, "states_at_the_fermi_level_per_eV_per_atom_of_its_element": {"Y 4d": 0.51, "Ni 3d": 0.61, "Al 3p": 0.23, "Si 3p": 0.18}}, "ground_state": {"method": "r²SCAN", "program": "our DFT code", "energy_above_hull_meV_per_atom": 0, "magnetic_order": "none"}, "notes_on_the_results": {"notes": ["Within 1.5 eV of the Fermi level the density of states, per eV and atom and averaged over about 0.1 eV, is highest (0.91) at +1.40 eV. Within 1.5 eV of the Fermi level it is lowest (0.18) at −0.80 eV."]}, "run_times": {"this_property": ["Our DFT code, r²SCAN single point with density of states (9 atoms, 324 k-points, 1,936-point k-mesh for the density of states): 16 s on 16 vCPUs (AMD EPYC)."]}}